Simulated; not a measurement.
{"formula": "Nb4Mo3Rh", "space_group": "Pmmm", "property": "electric field gradients and quadrupole couplings", "method": {"name": "r²SCAN", "program": "dft", "known_error": "In our tests on 74 crystals, 83 quadrupole couplings of various elements lay typically 10% from the measured ones, and within 25% four times in five, though small ones can be far off."}, "notes": ["The gradients are for atoms at rest. Vzz is the tensor's principal value of largest size. A coupling is the size of eQVzz/h, for the isotope's tabulated quadrupole moment Q (Stone, IAEA, INDC(NDS)-0833, 2021). A site's number counts its element's sites in the structure's order."], "caution": "Some of these results are doubtful; see the notes after them.", "values": {"sites": {"Nb1": {"Vzz_1e21_V_per_m2": 1.32, "asymmetry": 0.46, "Vzz_axis": "along a", "isotope": "93Nb", "quadrupole_coupling_size_MHz": 10.2, "highest_NQR_line_MHz": 1.67}, "Nb2": {"Vzz_1e21_V_per_m2": 2.68, "asymmetry": 0.01, "Vzz_axis": "along b", "isotope": "93Nb", "quadrupole_coupling_size_MHz": 20.8, "highest_NQR_line_MHz": 3.46}, "Nb3": {"Vzz_1e21_V_per_m2": 1.29, "asymmetry": 0.35, "Vzz_axis": "along c", "isotope": "93Nb", "quadrupole_coupling_size_MHz": 9.95, "highest_NQR_line_MHz": 1.64}, "Mo1": {"Vzz_1e21_V_per_m2": 1.23, "asymmetry": 0.3, "isotope": "95Mo", "quadrupole_coupling_size_MHz": 0.654, "highest_NQR_line_MHz": 0.193}, "Mo2": {"Vzz_1e21_V_per_m2": -4.14, "asymmetry": 0.35, "isotope": "95Mo", "quadrupole_coupling_size_MHz": 2.2, "highest_NQR_line_MHz": 0.646}, "Rh": {"Vzz_1e21_V_per_m2": 7.55, "asymmetry": 0.42}}}, "structure": {"cell": {"a": 3.22, "b": 4.545, "c": 9.021}, "sites": [["Nb", "1a", 0, 0, 0], ["Nb", "1c", 0, 0, 0.5], ["Nb", "2r", 0, 0.5, 0.248], ["Mo", "1f", 0.5, 0.5, 0], ["Mo", "2s", 0.5, 0, 0.2559], ["Rh", "1h", 0.5, 0.5, 0.5]], "relaxed_in": "r²SCAN", "starting_structure": "a calculated one from the Alexandria database"}, "ground_state": {"method": "r²SCAN", "program": "dft", "energy_above_hull_meV_per_atom": 11, "magnetic_order": "none"}, "notes_on_the_results": {"notes": ["At Nb1, a coarser mesh of k-points changes the gradient by 14%.", "At Nb2, a coarser mesh of k-points changes the gradient by 6%.", "At Nb3, a coarser mesh of k-points changes the gradient by 11%.", "By Löwdin's projections, Nb1's d orbitals hold 4.23 electrons, and dxy + dx²−y² − (dxz + dyz)/2 − dz² is 0.00, with z along the axis of Vzz; Nb2's d orbitals hold 4.18 electrons, and dxy + dx²−y² − (dxz + dyz)/2 − dz² is +0.25, with z along the axis of Vzz; Nb3's d orbitals hold 4.20 electrons, and dxy + dx²−y² − (dxz + dyz)/2 − dz² is +0.09, with z along the axis of Vzz. These counts move charge from anions to cations, so they compare only between sites with like neighbours, and to about 0.03 electron. A positive imbalance makes Vzz more positive, but uneven p orbitals, which aren't counted, often outweigh it.", "At Mo1, Mo2 and Rh, a coarser mesh of k-points may change the gradient by up to a quarter, or by 0.04 × 10²¹ V/m² where it is small."]}, "run_times": {"this_property": ["r²SCAN single point with electric field gradients, 2 runs (8 atoms): 13 s (1,400 k-points) and 21 s (2,964 k-points) on 16 vCPUs (AMD EPYC).", "r²SCAN single point (8 atoms, 640 k-points): 30 s on 4 vCPUs (AMD EPYC).", "Together these used 11 vCPU-minutes."]}}